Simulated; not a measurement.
{"formula": "KPb2Cl5", "space_group": "P2_1/c", "property": "the optical frequencies, with the atoms that move in each", "method": {"name": "lattice dynamics at Γ, starting from the crystal as relaxed in LAK", "program": "VASP 6.6.1", "run_in": "LAK", "as_run": ["VASP calculated the vibrations at Γ from displacements in LAK, for the relaxed crystal."], "in_general": "The harmonic frequencies at the zone centre of the primitive cell are calculated in the ground state's own method and magnetic order, for a metal or an insulator. They leave out the longitudinal shift, anharmonicity and the rest of the zone, so they can't show that a crystal is stable. Against 15 or more crystals' measurements, r²SCAN's and HSE06's highest frequency was typically 2 or 3% off, more if soft. Our DFT code gives the force constants, or VASP the forces on displaced atoms, from which our own scripts take them. The scripts impose the crystal's symmetry and the acoustic sum rule, and find the modes."}, "notes": ["VASP calculated the vibrations at Γ from displacements in LAK, for the relaxed crystal."], "values": {"lowest_optical_vibration_at_Γ_in_cm⁻¹": 27, "highest_vibration_at_Γ_without_the_longitudinal_shift_in_cm⁻¹": 214}, "structure": {"cell": {"a": 8.904, "b": 8.046, "c": 12.715, "beta": 90.04}, "sites": [["K", "4e", 0.0092, 0.0437, 0.3279], ["Pb", "4e", 0.2422, 0.5655, 0.494], ["Pb", "4e", 0.5104, 0.0045, 0.3256], ["Cl", "4e", 0.041, 0.1764, 0.0882], ["Cl", "4e", 0.2601, 0.6906, 0.7204], ["Cl", "4e", 0.2644, 0.1563, 0.8113], ["Cl", "4e", 0.2729, 0.5376, 0.9981], ["Cl", "4e", 0.4591, 0.1648, 0.1002]], "relaxed_in": "LAK", "starting_structure": "a measured one from the Crystallography Open Database"}, "notes_on_the_results": {"notes": ["Optical vibrations at Γ in cm⁻¹, each with the element that has the largest share of its kinetic energy: 27 (95% Pb), 30 (82% Pb), 32 (94% Pb), 34 (86% Pb), 34 (97% Pb), 37 (62% Pb), 38 (87% Pb), 38 (87% Pb), 42 (77% Pb), 43 (44% Pb), 44 (78% Pb), 44 (61% Pb), 46 (50% Pb), 48 (77% Pb), 51 (82% Pb), 53 (67% Pb), 56 (55% Pb), 57 (74% Pb), 63 (81% Pb), 65 (56% Cl), 66 (53% Pb), 67 (60% Pb), 70 (52% Cl), 73 (54% K), 73 (51% Cl), 75 (38% Cl), 76 (64% Cl), 77 (84% Cl), 79 (57% Cl), 80 (67% Cl), 85 (52% Pb), 86 (60% Cl), 88 (51% K), 89 (45% Cl), 89 (54% Cl), 91 (53% K), 95 (72% Cl), 96 (58% Cl), 99 (52% Cl), 100 (71% Cl), 101 (83% Cl), 103 (64% Cl), 105 (61% K), 105 (84% Cl), 107 (56% Cl), 107 (50% K), 108 (78% Cl), 109 (67% K), 111 (76% Cl), 112 (77% Cl), 114 (87% Cl), 116 (58% Cl), 120 (87% Cl), 120 (66% Cl), 122 (72% Cl), 123 (79% Cl), 125 (88% Cl), 125 (96% Cl), 126 (93% Cl), 127 (50% K), 129 (58% Cl), 130 (96% Cl), 132 (92% Cl), 134 (93% Cl), 135 (94% Cl), 138 (91% Cl), 140 (97% Cl), 141 (89% Cl), 144 (95% Cl), 145 (91% Cl), 148 (98% Cl), 151 (96% Cl), 153 (88% Cl), 154 (96% Cl), 154 (95% Cl), 156 (96% Cl), 158 (95% Cl), 159 (97% Cl), 160 (97% Cl), 165 (97% Cl), 169 (96% Cl), 171 (96% Cl), 175 (93% Cl), 176 (92% Cl), 186 (94% Cl), 192 (93% Cl), 193 (98% Cl), 194 (95% Cl), 205 (96% Cl), 208 (97% Cl), 209 (92% Cl), 214 (97% Cl), 214 (99% Cl). In a polar crystal these are the transverse frequencies.", "Each element's frequency in cm⁻¹, if one of its atoms moved in every primitive cell, all in step, with the other atoms held, as a root mean square over sites and directions: K 100, Pb 67 and Cl 137. The root mean square of all the frequencies at Γ, with the three acoustic ones as zero, is 119 cm⁻¹."]}, "run_times": {"this_calculation": ["VASP, LAK forces in one displaced cell for Γ phonons, 48 runs (32 atoms, 12 k-points): 4.8 to 12 min each on 16 vCPUs, summing to 6.8 h."]}}